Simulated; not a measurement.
{"property": "adsorption energy", "adsorbate": "CoCp2", "adsorbate_name": "bis(cyclopentadienyl)cobalt", "adsorbate_formula": "C10H10Co", "surface": "bare θ-TaN(0001), ending in Ta", "series": ["Adsorption of the compounds MCp2 on bare θ-TaN(0001), ending in Ta, changing the central atom M"], "definition": "The energy of the slab with one adsorbate, less those of the relaxed clean slab and the free adsorbate, so that a negative one means binding. It has no zero-point, thermal or spin–orbit term.", "method": "Plane-wave PAW DFT, with a dipole correction and Gaussian smearing of 0.2 eV, extrapolated to none. r²SCAN+rVV10 relaxed the slabs at a cutoff of 570 eV with a shifted 2×2 mesh, and their energies are single points with a shifted 3×3 mesh. rev-vdW-DF2 and vdW-DF2 each relaxed the lowest structure and its references again, with no search of its own (so a looser form may be lower in it) and with the slab scaled to its own lattice, at 510 eV (570 for vdW-DF2). The free adsorbate is in a box, at Γ with 0.01 eV of smearing, relaxed from a conformer that the learned potential OrbMol chose. The DFT code's cutoffs are the middle of a smooth edge, and its single points have its search for lower electronic states. Its runs with the adsorbate are spin-polarised, with a free moment.", "slab": "The slab was cut from the bulk crystal, with 7 atomic layers, and Ta outermost on both sides. The lowest 3 are held at the bulk's places. Its cell has 48 Ta and 36 N, and one adsorbate on one side, which is 1.12 per nm².", "search": "The learned potential PET-MAD with D3 and another learned potential proposed poses from 240 starts and 48 further moves. DFT took a few steps in 14 trials, and went on to relax 3. The search was for the whole molecule, and didn't look for its reactions, whose products may lie much lower. A further search with PET-MAD, from 80 more starts, let the molecule's ligands slip on its metal, and DFT's trials include its best whole poses. Starts were put in contact, so a barrier may lie between the gas and a structure here.", "known_errors": "Against 5 measured energies of small molecules on RuO₂, IrO₂ and TiN, r²SCAN+rVV10 failed our check. It missed them by 0.47 eV on average (41% of their mean), mostly binding too strongly. The other methods' errors in the energies were 31% in rev-vdW-DF2, 17% in vdW-DF2 and 36% in RPBE. None of those adsorbates had Co. Against the RPA on its own structures, on Cu, Ru, Mo and TiN, r²SCAN+rVV10 bound molecules more strongly by 0.42 eV on average (44%, in 38 cases), and atoms and radicals by 0.45 eV (12%, in 17). rev-vdW-DF2 did so by 21% and 13%. In 70 random cases, two searches that were at least as thorough as this one differed by over 0.05 eV in five (by up to 1.2 eV, or about 50%), and in a sixth only one of them found a minimum with the molecule whole. So a lower structure is missed in a few per cent or more. In 25 cases, 1.3 to 2 times the area moved the energy by 0.02 eV on average (1%), and 0.19 at most. On ten metallic faces two more held layers moved CO's and O's energies by 0.06 eV on average (2%), and by 0.13 at most.", "notes": ["A ligand has slipped or loosened, so that 2 of the molecule's 10 Co–C bonds are still near a normal length.", "θ-TaN has the structure of WC, and isn't the usual hexagonal phase, ε. Barrier films are mostly cubic or amorphous.", "The energies here count from a higher, metastable form."], "doubts": ["Some of these results are doubtful; see the notes after them."], "adsorption_energy_eV": {"r²SCAN+rVV10": -7.44, "rev-vdW-DF2": -6.7, "vdW-DF2": -3.79}, "agreement": "The 3 functionals agree on the sign. They span 3.65 eV, or 49% of r²SCAN+rVV10's value.", "in_r²SCAN+rVV10": {"geometry": {"about": "A bond here is a distance within 0.4 Å of the sum of two covalent radii, or 0.3 Å with H.", "binding": "Its Co is bonded to 3 Ta of the surface; 4 of its C are each bonded to 1 Ta of the surface; 4 of its C are each bonded to 2 Ta of the surface; 2 of its C are each bonded to 3 Ta of the surface; 1 of its H is bonded to 1 Ta of the surface. Within the adsorbate 8 Co–C bonds opened.", "bonds_to_the_surface": {"adsorbate Co (which had bonds to 10 C) to surface Ta (which had 3 N among its neighbours)": {"ang": [2.5, 2.51, 2.53], "bond_index_ICOBI": [0.45, 0.44, 0.56]}, "adsorbate C (which had bonds to 2 C, 1 H and 1 Co) to surface Ta (which had 3 N among its neighbours)": {"ang": [2.1, 2.1, 2.21, 2.21, 2.3, 2.32, 2.32, 2.34, 2.36, 2.37, 2.42, 2.43, 2.43, 2.45, 2.46, 2.46, 2.48, 2.5], "bond_index_ICOBI": [0.65, 0.64, 0.44, 0.44, 0.43, 0.42, 0.42, 0.4, 0.31, 0.31, 0.29, 0.29, 0.27, 0.26, 0.31, 0.28, 0.27, 0.29]}, "adsorbate H (which had bonds to 1 C) to surface Ta (which had 3 N among its neighbours)": {"ang": [2.27], "bond_index_ICOBI": [0.06]}}, "height_of_its_lowest_C_over_the_outermost_Ta_ang": 1.73, "its_most_changed_bonds_free_and_adsorbed_ang": {"Co–C": [[2.091, 4.483], [2.065, 4.435], [2.11, 4.38], [2.092, 4.343]], "C–C": [[1.414, 1.568], [1.442, 1.587], [1.424, 1.543], [1.414, 1.526]], "C–H": [[1.078, 1.115], [1.08, 1.108], [1.08, 1.101], [1.078, 1.098]]}, "largest_move_in_the_slab_but_for_H_ang": {"Ta": 0.07}, "shortest_distance_to_its_periodic_images_ang": 2.16}, "parts_of_the_energy_eV": {"straining_the_slab": 0.14, "straining_the_adsorbate": 12.92, "between_its_periodic_images_without_the_slab": 0.06, "joining_the_two_in_those_shapes": -20.56}, "rVV10's_term_within_the_whole_eV": -1.29, "bader_charges_e": {"net_on_the_adsorbate's_atoms": -4.16, "at_its_closest_bonds_before_and_after": {"adsorbate Co (which had bonds to 10 C)": [0.79, 0.01], "adsorbate C (which had bonds to 2 C, 1 H and 1 Co)": [-0.1, -0.29], "adsorbate H (which had bonds to 1 C)": [0.04, -0.03], "surface Ta (which had 3 N among its neighbours)": [0.79, 1.41]}}, "dipole_of_the_free_adsorbate_debye": 0.04, "work_function_clean_and_covered_eV": [5.23, 3.26], "d_band_centre_of_the_clean_site_from_the_fermi_level_eV": {"Ta": 1.42}, "moments_muB": {"free_adsorbate": 1.0, "clean_slab": 0.0, "slab_with_the_adsorbate": 4.06, "of_which_on_the_adsorbate_by_hirshfeld": 1.68, "largest_on_an_atom_of_the_slab": {"Ta": 0.18}}, "other_relaxed_structures": [{"binding": "1 of its C is bonded to 3 Ta of the surface; its Co is bonded to 1 Ta of the surface; 2 of its C are each bonded to 2 Ta of the surface; 2 of its C are each bonded to 1 Ta of the surface; 4 of its H are each bonded to 1 Ta of the surface. Within the adsorbate 2 Co–C bonds opened.", "closest_bonds": ["adsorbate C (which had bonds to 2 C, 1 H and 1 Co) to surface Ta (which had 3 N among its neighbours), 2.22 Å", "adsorbate Co (which had bonds to 10 C) to surface Ta (which had 3 N among its neighbours), 2.73 Å"], "moment_muB": 2.13, "energy_from_the_same_zero_eV": -4.84}], "structure": {"about": "In Å, from the slab's nearest atom, with z along the outward normal.", "cell_ang": [[10.15, 0.0, 0.0], [-5.075, 8.79, 0.0], [0.0, 0.0, 30.0]], "adsorbate": ["Co 0.93 -4.44 1.85", "C -0.01 -2.61 2.22", "C 0.79 -1.38 1.74", "C -0.07 -0.18 2.09", "C -1.48 -0.66 1.84", "C -1.45 -2.24 1.87", "H 0.12 -2.78 3.30", "H 1.80 -1.37 2.18", "H 0.14 0.39 2.99", "H -2.21 -0.14 2.47", "H -2.17 -2.75 2.50", "C -0.26 -6.07 2.22", "C -1.71 -5.95 1.72", "C -2.37 -7.26 2.08", "C -1.29 -8.28 1.86", "C 0.08 -7.52 1.89", "H -0.17 -5.84 3.29", "H -2.27 -5.08 2.14", "H -2.98 -7.31 2.98", "H -1.38 -9.17 2.49", "H 0.87 -7.90 2.53"], "nearest_atoms_of_the_slab": ["Ta 0.00 0.00 0.00", "Ta -2.53 -7.34 -0.01", "Ta 0.05 -2.95 0.04", "Ta 0.02 -5.89 0.03", "Ta -2.55 -4.42 -0.01", "Ta -2.54 -1.49 -0.03", "Ta 0.00 -8.83 -0.02", "Ta 2.56 -1.50 -0.02", "Ta 2.59 -4.43 -0.05", "Ta -2.52 1.45 -0.01", "N -1.68 -5.87 -1.48", "N 0.87 -1.51 -1.48", "N 0.86 -4.42 -1.46", "N -1.69 -0.02 -1.47", "N -1.68 -8.83 -1.47", "N -1.68 -2.96 -1.46", "N 0.87 -7.34 -1.47", "Ta -5.07 -5.87 -0.02", "Ta -5.05 -2.95 -0.05"]}}, "as_the_other_functionals_relaxed_it": {"rev-vdW-DF2": {"lattice_longer_by_percent": 0.3, "binding": "Its Co is bonded to 3 Ta of the surface; 4 of its C are each bonded to 1 Ta of the surface; 4 of its C are each bonded to 2 Ta of the surface; 2 of its C are each bonded to 3 Ta of the surface; 2 of its H are each bonded to 1 Ta of the surface. Within the adsorbate 8 Co–C bonds opened.", "bond_from_its_Co_to_Ta_ang": 2.4}, "vdW-DF2": {"lattice_longer_by_percent": 2.7, "binding": "Its Co is bonded to 3 Ta of the surface; 6 of its C are each bonded to 1 Ta of the surface; 2 of its C are each bonded to 2 Ta of the surface; 2 of its C are each bonded to 3 Ta of the surface. Within the adsorbate 8 Co–C bonds opened.", "bond_from_its_Co_to_Ta_ang": 2.5}}, "orbital_levels_from_the_vacuum_eV": {"about": "An empty level within 1.2 eV of the vacuum is left out.", "r²SCAN+rVV10": {"free_adsorbate": {"highest_filled": -3.04, "lowest_empty": -2.17}}}, "notes_on_the_results": {"doubts": ["It counts as whole, but has 8 Co–C bonds stretched by over 18%, and so has gone part of the way to a reaction."]}, "runs_below": "They are those on the slab with its adsorbate, and any that ran out of memory. The references' had like inputs, and are left out with their warnings. The first steps were stopped after six on purpose, which the DFT code can call a failure.", "run_times": ["relaxations with a learned potential, and not DFT (105 atoms): 26 s on one shared H100.", "search for poses with the learned potential PET-MAD-S 1.6.0 and D3, 2 runs (105 atoms): 796 to 971 s each on 16 vCPUs (Intel Xeon).", "run in the DFT code that needed more memory, 8 runs: 289 to 2,443 s each on 8 vCPUs (AMD EPYC, Intel Xeon).", "r²SCAN+rVV10 first steps from several poses in the DFT code, 4 runs (105 atoms): 1,431 to 3,444 s each on 16 vCPUs (AMD EPYC).", "r²SCAN+rVV10 relaxation, 2 runs (105 atoms): 761 to 1,063 s each on 16 vCPUs (AMD EPYC).", "run in the DFT code that needed more memory, 2 runs: 2,955 to 5,888 s each on 16 vCPUs (AMD EPYC, Intel Xeon).", "r²SCAN+rVV10 single point (105 atoms): 1,982 s on 32 vCPUs (AMD EPYC).", "r²SCAN+rVV10 single point (105 atoms): 3,790 s on 16 vCPUs (AMD EPYC).", "rev-vdW-DF2 relaxation (105 atoms): 760 s on 8 vCPUs (AMD EPYC).", "rev-vdW-DF2 single point (105 atoms): 143 s on 8 vCPUs (AMD EPYC).", "vdW-DF2 relaxation (105 atoms): 565 s on 16 vCPUs (Intel Xeon).", "vdW-DF2 single point (105 atoms): 473 s on 16 vCPUs (AMD EPYC)."]}